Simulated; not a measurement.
{"formula": "TiFe6Al", "space_group": "P4/mmm", "property": "magnetic ground state among collinear orders", "method": {"name": "r²SCAN", "program": "dft", "known_error": "On metals of V to Ni other than oxides and halides in our tests, it told rightly whether a magnet has a net moment or is an antiferromagnet in 82 of 96, made strong magnets' net moments 14% too large on average, and gave moments to 13 of 22 that have no magnetic order. Its competing phases and elements may have used any of our builds. Put on one zero, their energies agreed within 0.13 meV per atom in nine of ten, but about one magnetic run in fifty ended in another state."}, "notes": ["The moments are spins alone, and a site's is that within a sphere whose radius is about 0.4 of its atom's shortest bond.", "A label such as Fe1 counts that element's sites, in the structure's order.", "Moments that are too large can reverse the polarisation's sign, as they do in iron.", "r²SCAN puts the magnetic metals Cr, Fe and Co too low in energy beside many of their compounds, so one that has been made can seem unstable, most of all where that element is among its competing phases.", "In our tests r²SCAN made most magnetic metals' net moments too large, a few by over half. A weak moment can be several times too large, and even a large one may not be real."], "caution": "Some of these results are doubtful; see the notes after them.", "structure": {"cell": {"a": 3.543, "c": 7.876}, "sites": [["Ti", "1a", 0, 0, 0], ["Fe", "1c", 0.5, 0.5, 0], ["Fe", "1d", 0.5, 0.5, 0.5], ["Fe", "4i", 0, 0.5, 0.2586], ["Al", "1b", 0, 0, 0.5]], "relaxed_in": "r²SCAN", "starting_structure": "a guess, made by putting other elements into another crystal's structure, and relaxing or resizing it with learned potentials"}, "values": {"magnetic_order": "ferrimagnetic", "kind_of_order_is_decided_in_this_method": true, "net_moment_μB_per_formula_unit": 13.07, "magnetisation_T": 1.54, "site_moments_μB": {"Ti": -0.93, "Fe1": 2.36, "Fe2": 2.46, "Fe3": 2.6, "Al": -0.16}, "spin_polarisation_at_fermi_level_percent": -49, "list_of_orders": [{"order": "the ground state's order (spins opposed in all of the Fe1–Ti pairs at 2.51 Å, none of the Fe3–Fe3 pairs at 2.51 Å, none of the Fe2–Fe3 pairs at 2.60 Å and all of the Fe3–Ti pairs at 2.70 Å)", "energy_meV_per_magnetic_atom": 0}, {"order": "spins opposed in all of the Fe1–Ti pairs at 2.51 Å, none of the Fe3–Fe3 pairs at 2.51 Å, half of the Fe2–Fe3 pairs at 2.60 Å and all of the Fe3–Ti pairs at 2.70 Å", "energy_meV_per_magnetic_atom": 51}, {"order": "spins opposed in all of the Fe1–Ti pairs at 2.51 Å, none of the Fe3–Fe3 pairs at 2.51 Å, all of the Fe2–Fe3 pairs at 2.60 Å and all of the Fe3–Ti pairs at 2.70 Å", "energy_meV_per_magnetic_atom": 105}]}, "ground_state": {"method": "r²SCAN", "program": "dft", "energy_above_hull_meV_per_atom": 69}, "notes_on_the_results": {"notes": ["By their coarse meshes of k-points, the list's energies can be several meV off.", "The polarisation is averaged over about 0.1 eV, and is negative since it favours the minority spin.", "In a separate calculation of its elastic constants at 0 K, a strain lowered the structure's energy, so it came out mechanically unstable. These values are for it undistorted.", "This is the lowest state found from 41 collinear starts. The list's distances and energies, per Fe, are from rougher runs with fewer k-points, on the structure relaxed from parallel spins. Some spins of a parallel start turned over by themselves, so there is no relaxed parallel state to compare with. The list leaves out further states, from +130 up."]}}